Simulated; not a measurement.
{"conductor": "TaSi2 (C40)", "space_group": "P6_222 (180)", "shape": "a free-standing (0001) film", "atoms_in_the_bare_cut's_repeat": "Ta5Si10", "nominal_thickness_nm_at_r²SCAN's_lattice": 1.09, "series": ["The (0001) films of TaSi2 (C40)", "Conductors' bare films of about 1.15 nm in thickness"], "about": "The ballistic conductance counts the channels that are open along the current, with the atoms at rest. It's the most that this perfect periodic structure could pass, with ideal contacts, and isn't a resistivity: a real line conducts far less once it's longer than a mean free path, and roughness can scatter its surface's states most.", "method": "Plane-wave PAW DFT in VASP, in r²SCAN, PBEsol, RPBE and PBEsol+SOC, at 450 eV, with the datasets Si and Ta_pv, about 15 Å of vacuum and no dipole correction. The structure is r²SCAN's, and in PBEsol and RPBE it's scaled evenly to that method's own bulk volume, without being relaxed again. PBEsol+SOC adds spin–orbit coupling to PBEsol's converged potential, without further self-consistency. The self-consistent run, which gives the work function, has a Gaussian smearing of 0.06 eV, and k-points that span 60 Å or more. In its fixed potential we took the bands and their slopes at 777 k-points in r²SCAN, on a mesh that is 2 times as fine near the Fermi level. Our own script then continued each level linearly across its cell of that mesh, found the chemical potential at 300 K, and averaged the number of open channels over the electrons' energies. The bulk's values are calculated likewise, along the same direction. The nominal thickness is that of a layer that holds the conductor's atoms at the bulk's mean volume for an atom. The excess energy is at 0 K, over as much of the bulk crystal as its atoms make. 1 fΩ m² is 10⁻¹⁵ Ω m², and one quantum is 77.5 µS.", "structure_found_by": "It's a flat cut through the crystal. It keeps r²SCAN's bulk lattice along its plane, in the shortest repeat. PBEsol relaxed all its atoms, both as cut and from a shaken start with no symmetry. The shaken one ended no lower, to within 6 meV, so r²SCAN then relaxed the other. Longer repeats and other packings weren't searched, so it needn't be the lowest form, and a real film might reconstruct or break up. r²SCAN's relaxation has 0.1 eV of smearing, and k-points that span 40 Å or more. With those it also tried a start with parallel moments and one with mixed signs. No moment of 0.1 μB stayed that lowers the cell by 3 meV, so the final runs start with no spin.", "tests": "Our sums gave free electrons' exact conductance within 1% in one, two and three dimensions, but they can miscount at a node or a small gap, usually upwards, unless the mesh there is very fine. Several metals' bulk conductances are within about 1% of those that a second code, our DFT code, gave by another method, and CoSi's and CuAl2's within 3%. A finer mesh moved most tested bulks' by at most about 1%. In seven films, of Cu, Ru, Mo, NiAl, MoP, CoSi and NbAs, a cutoff of 600 eV, 5 Å more vacuum, denser k-points or a finer mesh for the bands moved r²SCAN's conductance by at most 1.1%, its excess energy by 0.4% and its work function by 0.03 eV (0.7%). ", "lab_check": "The conductance hasn't been checked against measurements. The work functions missed our check, on 24 clean faces of ten elements, in films of 1.5 nm or more, against Derry, Kern and Worth's recommended values (as arXiv:1902.07811 quotes them). On average r²SCAN's were 0.28 eV (5.9%) off, PBEsol's 0.20 eV (4.2%) and RPBE's 0.41 eV (8.7%), mostly too low, where our mark was 5%. Their changes between faces were 38 to 43% off, against a mark of 35%, though about 89% had the right sign.", "results": {"r²SCAN": {"ballistic_conductance_along": {"[11-20]": {"in_quanta_of_2e2_over_h_per_nm_of_width": 9.2, "per_area_of_the_cross_section_per_fOhm_m2": 0.653, "the_bulk's_per_fOhm_m2": 0.373, "over_the_bulk's": 1.75, "quanta_with_the_chemical_potential_shifted_by_eV": {"-0.2": 8.06, "-0.1": 8.95, "+0.1": 9.11, "+0.2": 8.13}, "conductivity_over_the_bulk's_if_all_states_had_one_lifetime": 1.41}, "[10-10]": {"in_quanta_of_2e2_over_h_per_nm_of_width": 8.17, "per_area_of_the_cross_section_per_fOhm_m2": 0.579, "the_bulk's_per_fOhm_m2": 0.355, "over_the_bulk's": 1.63, "quanta_with_the_chemical_potential_shifted_by_eV": {"-0.2": 7.07, "-0.1": 7.86, "+0.1": 8.21, "+0.2": 7.51}, "conductivity_over_the_bulk's_if_all_states_had_one_lifetime": 1.21}}, "density_of_states_at_the_chemical_potential_per_eV_and_atom_of_the_conductor": 0.738, "the_bulk's_density_of_states": 0.301, "work_function_eV": 4.18, "excess_energy_eV_per_atom": 0.413, "excess_energy_per_nominal_surface_J_m2": 2.51}, "PBEsol": {"lengths_scaled_by": 0.9975, "ballistic_conductance_along": {"[11-20]": {"in_quanta_of_2e2_over_h_per_nm_of_width": 9.37, "per_area_of_the_cross_section_per_fOhm_m2": 0.666, "the_bulk's_per_fOhm_m2": 0.374, "over_the_bulk's": 1.78, "quanta_with_the_chemical_potential_shifted_by_eV": {"-0.2": 8.0, "-0.1": 8.87, "+0.1": 9.56, "+0.2": 8.48}, "conductivity_over_the_bulk's_if_all_states_had_one_lifetime": 1.5}, "[10-10]": {"in_quanta_of_2e2_over_h_per_nm_of_width": 8.32, "per_area_of_the_cross_section_per_fOhm_m2": 0.591, "the_bulk's_per_fOhm_m2": 0.359, "over_the_bulk's": 1.65, "quanta_with_the_chemical_potential_shifted_by_eV": {"-0.2": 7.16, "-0.1": 7.8, "+0.1": 8.65, "+0.2": 7.73}, "conductivity_over_the_bulk's_if_all_states_had_one_lifetime": 1.28}}, "density_of_states_at_the_chemical_potential_per_eV_and_atom_of_the_conductor": 0.755, "the_bulk's_density_of_states": 0.326, "work_function_eV": 4.26, "excess_energy_eV_per_atom": 0.43, "excess_energy_per_nominal_surface_J_m2": 2.62}, "RPBE": {"lengths_scaled_by": 1.0097, "ballistic_conductance_along": {"[11-20]": {"in_quanta_of_2e2_over_h_per_nm_of_width": 9.49, "per_area_of_the_cross_section_per_fOhm_m2": 0.666, "the_bulk's_per_fOhm_m2": 0.37, "over_the_bulk's": 1.8, "quanta_with_the_chemical_potential_shifted_by_eV": {"-0.2": 7.81, "-0.1": 8.95, "+0.1": 9.59, "+0.2": 8.57}, "conductivity_over_the_bulk's_if_all_states_had_one_lifetime": 1.49}, "[10-10]": {"in_quanta_of_2e2_over_h_per_nm_of_width": 8.49, "per_area_of_the_cross_section_per_fOhm_m2": 0.596, "the_bulk's_per_fOhm_m2": 0.353, "over_the_bulk's": 1.69, "quanta_with_the_chemical_potential_shifted_by_eV": {"-0.2": 7.02, "-0.1": 7.78, "+0.1": 8.97, "+0.2": 7.88}, "conductivity_over_the_bulk's_if_all_states_had_one_lifetime": 1.28}}, "density_of_states_at_the_chemical_potential_per_eV_and_atom_of_the_conductor": 0.834, "the_bulk's_density_of_states": 0.338, "work_function_eV": 4.09, "excess_energy_eV_per_atom": 0.37, "excess_energy_per_nominal_surface_J_m2": 2.2}, "PBEsol+SOC": {"lengths_scaled_by": 0.9975, "ballistic_conductance_along": {"[11-20]": {"in_quanta_of_2e2_over_h_per_nm_of_width": 8.6, "per_area_of_the_cross_section_per_fOhm_m2": 0.611, "the_bulk's_per_fOhm_m2": 0.372, "over_the_bulk's": 1.64, "quanta_with_the_chemical_potential_shifted_by_eV": {"-0.2": 6.91, "-0.1": 7.56, "+0.1": 8.86, "+0.2": 7.94}, "conductivity_over_the_bulk's_if_all_states_had_one_lifetime": 1.28}, "[10-10]": {"in_quanta_of_2e2_over_h_per_nm_of_width": 7.63, "per_area_of_the_cross_section_per_fOhm_m2": 0.542, "the_bulk's_per_fOhm_m2": 0.359, "over_the_bulk's": 1.51, "quanta_with_the_chemical_potential_shifted_by_eV": {"-0.2": 6.38, "-0.1": 6.68, "+0.1": 8.03, "+0.2": 7.3}, "conductivity_over_the_bulk's_if_all_states_had_one_lifetime": 1.1}}, "density_of_states_at_the_chemical_potential_per_eV_and_atom_of_the_conductor": 0.741, "the_bulk's_density_of_states": 0.339}}, "agreement_on_the_conductance_per_area": {"[11-20]": {"range_across_methods_as_percent_of_their_mean": 9, "it_is": "above the bulk's in every method"}, "[10-10]": {"range_across_methods_as_percent_of_their_mean": 9, "it_is": "above the bulk's in every method"}}, "inside_the_film": {"about": "In r²SCAN.", "layers": 5, "spacings_of_the_top_layers_in_the_bulk_and_here_A": [[2.185, 2.213], [2.185, 2.2], [2.185, 2.2]]}, "structure_in_r²SCAN": {"repeat_A": [[4.7827, 0.0, 0.0], [2.3914, 4.142, 0.0]], "currents'_directions": {"[11-20]": [1.0, 0.0, 0.0], "[10-10]": [0.866, -0.5, 0.0]}, "atoms_A": [["Si", 7.184, 5.584, 7.381], ["Si", 2.382, 2.7, 7.381], ["Ta", 4.783, 4.142, 7.549], ["Si", 3.517, 3.497, 9.639], ["Si", 6.049, 4.787, 9.639], ["Ta", 1.196, 2.071, 9.672], ["Si", 3.536, 4.803, 11.85], ["Si", 6.03, 3.481, 11.85], ["Ta", 3.587, 2.071, 11.85], ["Si", 7.178, 5.439, 14.061], ["Si", 2.388, 2.845, 14.061], ["Ta", 4.783, 4.142, 14.028], ["Si", 3.645, 3.43, 16.319], ["Si", 5.921, 4.854, 16.319], ["Ta", 1.196, 2.071, 16.151]]}, "run_times": ["r²SCAN relaxation of a bulk crystal, in VASP, 2 runs (9 atoms): 101 to 241 s each on 16 vCPUs (AMD EPYC).", "r²SCAN bands of a bulk crystal, in VASP (9 atoms): 383 s on 32 vCPUs (Intel Xeon).", "PBEsol relaxation of a bulk crystal, in VASP, 2 runs (9 atoms): 39 to 92 s each on 16 vCPUs (AMD EPYC).", "PBEsol bands of a bulk crystal, in VASP (9 atoms): 187 s on 32 vCPUs (AMD EPYC).", "RPBE relaxation of a bulk crystal, in VASP, 2 runs (9 atoms): 45 to 143 s each on 16 vCPUs (AMD EPYC, Intel Xeon).", "RPBE bands of a bulk crystal, in VASP (9 atoms): 181 s on 32 vCPUs (AMD EPYC).", "PBEsol bands with spin–orbit coupling of a bulk crystal, in VASP (9 atoms): 596 s on 32 vCPUs (AMD EPYC).", "PBEsol relaxation of a film, in VASP, 2 runs (15 atoms): 325 to 477 s each on 16 vCPUs (AMD EPYC).", "r²SCAN relaxation of a film, in VASP (15 atoms): 819 s on 16 vCPUs (Intel Xeon).", "r²SCAN single point of a film, in VASP, 2 runs (15 atoms): 1,106 to 2,876 s each on 16 vCPUs (AMD EPYC).", "r²SCAN bands of a film, in VASP (15 atoms): 6,175 s on 16 vCPUs (AMD EPYC).", "r²SCAN single point of a bulk crystal, in VASP (9 atoms): 117 s on 16 vCPUs (AMD EPYC).", "PBEsol bands of a film, in VASP (15 atoms): 2,913 s on 16 vCPUs (AMD EPYC).", "PBEsol single point of a bulk crystal, in VASP (9 atoms): 55 s on 16 vCPUs (Intel Xeon).", "RPBE bands of a film, in VASP (15 atoms): 7,446 s on 16 vCPUs (Intel Xeon).", "RPBE single point of a bulk crystal, in VASP (9 atoms): 74 s on 16 vCPUs (Intel Xeon).", "PBEsol bands with spin–orbit coupling of a film, in VASP (15 atoms): 19,342 s on 16 vCPUs (Intel Xeon)."]}